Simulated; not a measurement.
{"formula": "Na2Cu4S3", "space_group": "C2/m", "property": "point defect", "of": {"defect": "Er on Na's site", "site": ["Na", "4i", 0.1688, 0, 0.3423]}, "method": {"name": "HSE06 supercell at one k-point, with the atoms held where r²SCAN left them after a search in PBEsol, and corrected for its size, with the 4f electrons of Er held in the core, as many as Er³⁺ has", "program": "VASP 6.6.1, with our DFT code for the band gap and the permittivities, and pydefect 0.10.1 for the correction", "known_error": "This sort of defect wasn't checked systematically, but donors' levels deeper than 0.1 eV were 0.3 eV from measured ones on average, and anion vacancies' 0.5 eV; any level at which the 4f shell of Er gains or loses an electron is missing, and so is any charge that needs one."}, "notes": ["Only the nearest neighbours are listed, so longer bonds may be left out.", "The remaining notes are on the crystal's structure and ground state.", "r²SCAN puts Cu's and Ag's filled d levels too high, so such a compound's gap is typically 0.6 to 1.1 eV too narrow, and can close."], "caution": "Some of these results are doubtful; see the notes after them.", "structure": {"cell": {"a": 15.959, "b": 3.798, "c": 10.198, "beta": 107.92}, "sites": [["Na", "4i", 0.1688, 0, 0.3423], ["Na", "4i", 0.3122, 0, 0.1573], ["Cu", "4i", 0.0896, 0, 0.0079], ["Cu", "4i", 0.0863, 0, 0.5869], ["Cu", "4i", 0.475, 0, 0.8676], ["Cu", "4i", 0.4843, 0, 0.6178], ["S", "4i", 0.0282, 0, 0.7722], ["S", "4i", 0.3355, 0, 0.8859], ["S", "4i", 0.3509, 0, 0.4554]], "relaxed_in": "r²SCAN", "starting_structure": "a measured one from the Crystallography Open Database"}, "values": {"host_band_gap_eV": 0.78}, "ground_state": {"method": "r²SCAN", "program": "our DFT code", "energy_above_hull_meV_per_atom": 19, "magnetic_order": "none"}, "notes_on_the_results": {"notes": ["Charges from +2 to 0 were calculated, in a supercell of 54 atoms whose images lie 9.8 Å apart. There, at one mean-value k-point, away from Γ, VASP relaxed eleven defect structures with PBEsol, and then, with r²SCAN, the best at each charge that the defect held. A relaxation stops, often at its first step in the second functional, once it is predicted to gain under 4 meV more in the first or 8 meV in the second, and that gain is counted. One that runs out of steps may have up to 50 meV left. The size correction (after Kumagai and Oba) uses a static permittivity of 10.3 to 16.0 by axis, from our DFT code's perturbation theory with r²SCAN. That functional gives this crystal a direct gap of only 0.13 eV, so the permittivity is a rough one, from a coarse k-mesh that avoids the points of high symmetry. Of two sites it is on the one that is lowest at a charge of +2, by 0.65 eV in PBEsol. Its other charges were started only there, and on another site its levels may differ.", "VASP then ran HSE06 on two of the defect's structures and on the perfect cell, with the atoms held. Those are the states that were stable in r²SCAN or might become so, and the hybrid hasn't tested any other charge. The valence-band top is the perfect cell's highest level, moved by r²SCAN's step from its k-point to the true top, and the gap of 0.8 eV is HSE06's by our DFT code.", "The study in r²SCAN has these doubts. At a charge of +2, but for the move of the valence-band top to HSE06's, holes are bound hardly more deeply than in the perfect crystal, if at all, and may lie on the host. So that charge isn't counted. Whether a charge more positive than 0 is stable isn't known, since that turns on an energy that this method can't give. The hybrid ran only on its structures, so a level beside a charge of +2 isn't settled here either.", "As the Fermi level rises through the gap, the defect's charge seems to go from +2 to 0. (+2/0) isn't settled: at a charge of +1, not every starting structure settled in the search for a distortion that traps its electron. Whatever that state's energy, the charges +2 and 0 cross 0.58 eV above the valence-band top and 0.19 eV below the conduction-band bottom. The charge of 0 may not be stable at all, since the state at a charge of +1 may lie lower. No negative state was found to be stable in the gap.", "Counting from the valence-band top, the study from r²SCAN's energies, in the same gap, has (+2/0) unsettled at 0.48 eV. Not all of that study's levels are settled.", "At a charge of +2, it has 6 S at 2.71 to 2.86 Å, 6 Cu at 3.11 to 3.26 Å and 1 Na at 3.57 Å, where Na had 6 S at 2.78 to 3.00 Å, 6 Cu at 3.16 to 3.25 Å and 1 Na at 3.38 Å. At a charge of 0, it has 6 S at 2.66 to 2.84 Å, 6 Cu at 3.10 to 3.25 Å and 1 Na at 3.55 Å, where Na had 6 S at 2.78 to 3.00 Å, 6 Cu at 3.16 to 3.25 Å and 1 Na at 3.38 Å.", "The 4f electrons of Er are held in the core, so any band edge, level or trapping that they would bring is left out. No run was made at a negative charge, since the search stops where PBEsol shows no level of the defect's own for more electrons, so such a state isn't ruled out. Not every starting structure settled in the search for a distortion that traps an electron at a charge of +2, so a lower state at a charge of +1 may have been missed."]}, "run_times": {"this_property": ["Our DFT code, r²SCAN single point (18 atoms, 36 k-points): 15 s on 4 vCPUs (AMD EPYC).", "Our DFT code, HSE06 single point, 2 runs (18 atoms, 60 k-points): 3.0 to 3.8 min each on 16 vCPUs (AMD EPYC).", "Our DFT code, HSE06 single point with band energies (18 atoms, 60 k-points, bands at 5 k-points): 6.9 min on 16 vCPUs (AMD EPYC).", "Our DFT code, r²SCAN single point with band energies (18 atoms, 60 k-points, bands at 4 k-points): 18 s on 4 vCPUs (AMD EPYC).", "Our DFT code, r²SCAN DFPT permittivity and Born charges with their ground state (18 atoms, 36 k-points): 5.8 min on 16 vCPUs (AMD EPYC).", "Our DFT code, r²SCAN DFPT Γ-point phonons with their ground state (18 atoms, 36 k-points): 30 min on 16 vCPUs (AMD EPYC).", "pydefect, finite-size charge corrections, 8 runs: 2 to 3 s each on 4 vCPUs (AMD EPYC), summing to 17 s.", "Its runs, timed or not, include those on the perfect crystal, and the semilocal search for the defect's structures."]}}